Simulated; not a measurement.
{"formula": "Ba2NiMoO6", "space_group": "Fm-3m", "property": "altermagnetism and spin splitting", "method": {"name": "r²SCAN+U (U = 2.4 eV on Ni and 2.7 eV on Mo)", "program": "dft", "known_error": "Its classing of a given order agreed with a second analysis for all 137 antiferromagnets in our tests, so it is as sure as the calculated order and structure."}, "notes": ["In the calculated order, spins are opposed in half of the Ni–Ni pairs at 5.70 Å and in all at 8.07 Å. The real crystal's pattern can be another.", "The remaining notes are on the crystal's structure and ground state.", "In our tests on oxides of divalent Mn or Ni, the gap in r²SCAN with a U was mostly too narrow, by up to 1.8 eV.", "r²SCAN+U can choose the wrong magnetic order, or give one to a crystal that really has none."], "structure": {"cell": {"a": 8.068}, "sites": [["Ba", "8c", 0.25, 0.25, 0.25], ["Ni", "4a", 0, 0, 0], ["Mo", "4b", 0.5, 0.5, 0.5], ["O", "24e", 0.2613, 0, 0]], "relaxed_in": "r²SCAN+U (U = 2.4 eV on Ni and 2.7 eV on Mo)", "starting_structure": "a measured one from the Crystallography Open Database"}, "values": {"is_altermagnet": false, "largest_spin_moment_within_a_sphere_μB": 1.72}, "measured": ["Measured: ordered moment 2.04 μB (for Ni, by neutron diffraction, on a powder).", "Measured: ordered moment 2.04 μB (for Ni, neutron powder diffraction)."], "ground_state": {"method": "r²SCAN+U", "program": "dft", "energy_above_hull_meV_per_atom": 0, "magnetic_order": "antiferromagnetic"}, "notes_on_the_results": {"notes": ["It isn't an altermagnet, since a translation takes one spin's atoms to the other's, which makes the two spins' bands the same at every k-point. None of the orders that were searched is one."]}}